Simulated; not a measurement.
{"formula": "C8H13NO6", "space_group": "P2_1", "property": "spin–orbit splittings at the band edges", "method": {"name": "r²SCAN with spin–orbit coupling", "program": "dft", "known_error": "In our tests on 11 semiconductors with no atom heavier than tellurium, r²SCAN's split-off energies were typically 5% under the measured ones (in Carrier and Wei, arXiv:cond-mat/0403409), while its gaps are usually too narrow, and its spin splittings have had only one test against measurement (Sakano et al., arXiv:1205.3005)."}, "notes": ["The bands, and so the gap, were made self-consistent with spin–orbit coupling, with no atom moved.", "Coordinates of k are in the reciprocal axes of the conventional cell.", "The remaining notes are on the crystal's structure and ground state.", "In a crystal of molecules, the gap in r²SCAN+rVV10 was typically 35 to 45% narrower than by G₀W₀ in our tests."], "structure": {"cell": {"a": 6.68, "b": 5.399, "c": 12.099, "beta": 96.12}, "sites": [["C", "2a", 0.0856, 0.0095, 0.271], ["C", "2a", 0.1484, 0.5, 0.744], ["C", "2a", 0.153, 0.7394, 0.2599], ["C", "2a", 0.1481, 0.4426, 0.955], ["C", "2a", 0.1882, 0.2228, 0.7259], ["C", "2a", 0.2197, 0.5949, 0.8622], ["C", "2a", 0.2729, 0.6783, 0.3742], ["C", "2a", 0.3258, 0.9344, 0.4186], ["H", "2a", -0.0162, 0.4434, 0.9476], ["H", "2a", 0.128, 0.3889, 0.4213], ["H", "2a", 0.1485, 0.1359, 0.2132], ["H", "2a", 0.1859, 0.6041, 0.5925], ["H", "2a", 0.1742, 0.7884, 0.865], ["H", "2a", 0.1928, 0.1922, 0.6366], ["H", "2a", 0.2003, 0.2519, 0.9528], ["H", "2a", 0.2031, 0.522, 0.0352], ["H", "2a", 0.248, 0.7118, 0.1932], ["H", "2a", 0.3258, 0.1516, 0.7716], ["H", "2a", 0.3468, 0.9404, 0.5092], ["H", "2a", 0.4059, 0.5662, 0.3629], ["H", "2a", 0.4586, 0.0086, 0.384], ["O", "2a", 0.0229, 0.0932, 0.764], ["O", "2a", 0.1515, 0.0819, 0.3825], ["O", "2a", 0.1506, 0.5602, 0.4468], ["O", "2a", 0.2377, 0.6504, 0.6688], ["O", "2a", 0.4579, 0.9263, 0.0857], ["O", "2a", 0.4738, 0.2925, 0.1583], ["N", "2a", 0.4477, 0.6061, 0.8744]], "relaxed_in": "r²SCAN+rVV10", "starting_structure": "a measured one from the Crystallography Open Database"}, "values": {"r²SCAN_gap_without_the_coupling_eV": 2.98, "r²SCAN_gap_with_the_coupling_eV": 2.98, "valence_top_at": "zone-boundary point k = (0.5, 0, −0.5)", "conduction_bottom_at": "zone-boundary point k = (0.5, 0.5, 0)", "valence_spin_splitting_meV": 0, "valence_spin_splitting_coefficient_α_eV_Å": "under 0.05", "conduction_spin_splitting_meV": 0}, "ground_state": {"method": "r²SCAN+rVV10", "program": "dft", "energy_above_hull_meV_per_atom": 340, "magnetic_order": "none"}, "notes_on_the_results": {"notes": ["Without the coupling, neither edge is a threefold level that lies clear of the other bands, so no split-off energy is given.", "Spins at the valence edge: the band's two branches lie within 1 meV of each other. Near the zone-boundary point k = (0.5, 0, −0.5) they have no splitting that is linear in k, or one with a coefficient under 0.05 eV Å.", "Spins at the conduction edge: the band's two branches lie within 1 meV of each other. At the zone-boundary point k = (0.5, 0.5, 0) the level is fourfold, or nearly, so no one linear coefficient describes it.", "The remaining notes are on the crystal's structure and ground state.", "Its volume ends 8% smaller than in the measured structure from which it began. The calculation leaves out thermal and zero-point expansion."]}, "run_times": {"this_property": ["r²SCAN single point, 2 runs (56 atoms): 10 s (24 k-points) and 20 s (105 k-points) on 16 vCPUs (Intel Xeon).", "r²SCAN single point with band energies, 2 runs (56 atoms, 24 k-points): 19 s (bands at 40 k-points) and 28 s (bands at 62 k-points) on 16 vCPUs (AMD EPYC).", "r²SCAN+SOC single point with band energies (56 atoms, 24 k-points, with a search for the band edges over many further k-points): 84 s on 16 vCPUs (AMD EPYC).", "Together these used 43 vCPU-minutes."]}}